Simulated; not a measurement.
{"formula": "MgZnTi2O6", "space_group": "C2/c", "property": "band gap under pressure", "method": {"name": "r²SCAN, from cells of slightly less and more volume with the shape and atoms relaxed, at 0 K", "program": "dft", "known_error": "In our tests of r²SCAN on nine mostly stiff crystals without moments, the gap's dE/d ln V was on average 1.0 eV from the measured one and its dE/dP 7 meV per GPa, though a soft crystal's error per GPa can be many times that."}, "notes": ["The remaining notes are on the crystal's structure and ground state.", "In a wide-gap oxide of Ti, V, Nb, Ta, Mo or W, the gap in r²SCAN is typically 0 to 15% below the measured edge of absorption, by our tests."], "caution": "Some of these results are doubtful; see the notes after them.", "structure": {"cell": {"a": 9.753, "b": 9.07, "c": 5.322, "beta": 101.61}, "sites": [["Mg", "4e", 0, 0.0887, 0.25], ["Zn", "4e", 0, 0.7399, 0.25], ["Ti", "8f", 0.1934, 0.4064, 0.2951], ["O", "8f", 0.116, 0.2537, 0.1169], ["O", "8f", 0.1165, 0.0888, 0.6273], ["O", "8f", 0.134, 0.4249, 0.6058]], "relaxed_in": "r²SCAN", "starting_structure": "a calculated one from the Alexandria database"}, "values": {"gap_slope_with_pressure_meV_per_GPa": -12.0, "gap_slope_with_log_volume_eV": 1.31, "least_direct_gap_slope_with_log_volume_eV": 0.93, "hydrostatic_bulk_modulus_GPa": 109}, "ground_state": {"method": "r²SCAN", "program": "dft", "energy_above_hull_meV_per_atom": 102, "band_gap_eV": 3.78, "magnetic_order": "none"}, "notes_on_the_results": {"notes": ["With 2% less and more volume (steps of 0.02 in ln V), and the shape and atoms relaxed, the pressure changes by +2.42 and −1.94 GPa, which is a bulk modulus of 109 GPa. Each 1% of volume changes a by 0.41%, b by 0.45% and c by 0.23%, and the angles too.", "The r²SCAN gap changes by −24 meV when squeezed and by +28 meV when stretched, so dE/d ln V is 1.31 eV and dE/dP is −12.0 meV per GPa.", "The least direct gap changes by −16 meV when squeezed and by +21 meV when stretched, so its dE/d ln V is 0.93 eV and its dE/dP is −8.5 meV per GPa.", "A slope of under 1 eV in the volume is within the method's error, so even its sign is unsure.", "The remaining notes are on the crystal's structure and ground state.", "Another structure of this formula, one from the Materials Project in space group R3, lies 97 meV per atom below the crystal."]}, "run_times": {"this_property": ["r²SCAN relaxation in a fixed cell, 9 runs (20 atoms, 180 k-points): from 12 s to 44 s (both of those: 5 steps) on 16 vCPUs, summing to 4.8 min.", "r²SCAN single point with band energies, 3 runs (20 atoms, 48 k-points, bands at 61 k-points): 8 to 11 s each on 16 vCPUs (Intel Xeon), summing to 30 s.", "Together these used 85 vCPU-minutes."]}}